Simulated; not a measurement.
{"formula": "In3GaP4", "space_group": "P-43m", "property": "vacancy", "of": {"defect": "Ga vacancy", "ends_as": "P on Ga's site beside a vacancy of P", "charge": 0}, "method": {"name": "r²SCAN supercell, relaxed in a fixed cell", "program": "dft", "known_error": "In 25 pure metals the vacancy's energy was 0.3 eV from the measured one on average and up to 1.1 eV off, and five vacancies other than O's in compounds with a gap were 0.2 to 1.1 eV too low; no alloy or metallic compound was checked, and of magnetic compounds only two oxides, whose O vacancies were 0.3 and 0.9 eV too high."}, "notes": ["It is in a supercell of 64 atoms that repeats every 11.6 Å.", "In the compound the chemical potential of Ga is at most its element's, and wherever it is lower, the vacancy costs less by as much.", "Only the neutral defect was calculated, though in a crystal with a gap a charged one may cost less.", "The remaining notes are on the crystal's structure and ground state.", "The gap in r²SCAN is typically 20 to 30% too narrow, by our tests."], "caution": "Some of these results are doubtful; see the notes after them.", "values": {"formation_energy_with_its_atom_put_in_its_element_eV": 3.96, "the_same_with_no_atom_moved_eV": 5.0, "element_as": "α-Ga (space group Cmce)", "change_of_net_moment_muB": 0.9}, "structure": {"cell": {"a": 5.792}, "sites": [["In", "3c", 0, 0.5, 0.5], ["Ga", "1a", 0, 0, 0], ["P", "4e", 0.2388, 0.2388, 0.2388]], "relaxed_in": "r²SCAN", "starting_structure": "a calculated one from the Alexandria database"}, "ground_state": {"method": "r²SCAN", "program": "dft", "energy_above_hull_meV_per_atom": 19, "magnetic_order": "none"}, "notes_on_the_results": {"notes": ["The energy with no atom moved is rough, since it adds the gain by relaxing as found on the relaxation's coarser k-points.", "Relaxing moves the nearest atoms: 4 P by 0.10 to 2.33 Å inwards. One P atom moves into the empty site and leaves its own, so the defect is an antisite beside a vacancy of P. The distances that shorten by 0.4 Å or more, to under 3.6 Å, are 3 P–P from 3.91 to 2.28 Å, 2 In–In from 4.10 to 3.29 Å and 1 In–In from 4.10 to 3.59 Å.", "The crystal's gap in r²SCAN is 1.22 eV, and the vacancy leaves 1.0 electrons in levels about 0.2 eV under the conduction band. In so small a cell, the vacancy's energy can lie 0.5 eV from a lone one's.", "The final run's finer k-points raised the vacancy's energy by 0.13 eV, which is included. A learned potential (PET-OMat) gave DFT its first guess, and found no other low minimum by pushing the atoms around this vacancy. Two further starting structures for DFT had a new bond between two of the vacancy's anions, or one anion moved into the empty site. One of the second kind gave the lowest form. Such a search can miss a still lower form. Also relaxed: the same site from its first guess, 0.89 eV higher (its largest move is P's 0.11 Å)."]}, "run_times": {"this_property": ["The learned potential PET-OMat, relaxations of a supercell with a vacancy (63 atoms, 1 defect position): 22 s on 16 vCPUs (Intel Xeon).", "r²SCAN relaxation in a fixed cell, 5 runs (63 atoms, 4 k-points): from 22 s (5 steps) to 38 s (spin-polarised, 4 steps) on 16 vCPUs, summing to 2.7 min.", "r²SCAN relaxation in a fixed cell, 2 runs (4 k-points): 1.7 min (64 atoms, 6 steps) and 2.7 min (63 atoms, 9 steps) on 4 vCPUs (Intel Xeon).", "r²SCAN single point, 10 runs: from 5 s (8 atoms, 32 k-points) to 3.8 min (63 atoms, 4 k-points, spin-polarised) on 4 vCPUs, summing to 11 min.", "r²SCAN single point, 4 runs (63 atoms, spin-polarised): from 24 s (4 k-points) to 2.2 min (3×3×3 k-mesh) on 16 vCPUs, summing to 4.0 min.", "Together these used 2.9 vCPU-hours.", "Its runs, timed or not, include those on the perfect crystal, but not any shared ones behind its element's energy."]}}